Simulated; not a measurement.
{"formula": "Sc4CP2", "space_group": "Pbam", "property": "magnetic ground state among collinear orders", "method": {"name": "r²SCAN", "program": "dft", "known_error": "On metals with no moment on V to Ni or in an f shell in our tests, it told rightly whether a magnet has a net moment or is an antiferromagnet in 4 of 7, gave moments to 7 of 18 that have no magnetic order, and made weak magnets' moments several times too large. Its competing phases and elements may have used any of our builds. Put on one zero, their energies agreed within 0.13 meV per atom in nine of ten, but about one magnetic run in fifty ended in another state."}, "notes": ["The moments are spins alone, and a site's is that within a sphere whose radius is about 0.4 of its atom's shortest bond.", "A label such as Sc1 counts that element's sites, in the structure's order.", "The polarisation is averaged over about 0.1 eV."], "caution": "Some of these results are doubtful; see the notes after them.", "structure": {"cell": {"a": 6.512, "b": 10.459, "c": 3.684}, "sites": [["Sc", "4g", 0.1233, 0.1966, 0], ["Sc", "4h", 0.218, 0.9471, 0.5], ["C", "2a", 0, 0, 0], ["P", "4h", 0.0863, 0.6787, 0.5]], "relaxed_in": "r²SCAN", "starting_structure": "a calculated one from the Alexandria database"}, "values": {"magnetic_order": "ferromagnetic", "kind_of_order_is_decided_in_this_method": false, "net_moment_μB_per_formula_unit": 1.22, "magnetisation_T": 0.11, "site_moments_μB": {"Sc1": 0.09, "Sc2": 0.16, "C": -0.06}, "spin_polarisation_at_fermi_level_percent": 3, "list_of_orders": [{"order": "parallel spins", "energy_meV_per_magnetic_atom": 0}, {"order": "no moments", "energy_meV_per_magnetic_atom": 4.7}]}, "ground_state": {"method": "r²SCAN", "program": "dft", "energy_above_hull_meV_per_atom": 13}, "notes_on_the_results": {"notes": ["By their coarse meshes of k-points, the list's energies can be several meV off.", "The magnetic order is undecided, since a rougher run with opposed spins, which are slight within the atomic spheres, ended near or below parallel spins and wasn't followed up. The values are for the lowest of the other states. DFT often gives a metal weak moments that the real one lacks, so this one's may not be real.", "No state is clearly lower than this one, of those found from 16 collinear starts. The list's distances and energies, per Sc, are from rougher runs with fewer k-points, on the structure relaxed from parallel spins. With the two compared states relaxed and with the full k-points, the best other state lies 5.5 meV per Sc higher. One rougher run, whose opposed spins are slight within the atomic spheres, ended 1.6 meV per Sc above parallel spins, and isn't counted among the other states. So parallel spins may lead by less or not at all."]}}